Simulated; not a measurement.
{"formula": "La3ZrZn4", "space_group": "P4/mmm", "property": "Bader charges", "method": {"name": "r²SCAN, with Bader's analysis of the density", "program": "our DFT code", "known_error": "In our tests on over 100 crystals, our DFT code's and VASP's mean charges of an element differed by 0.01 e in the median, and by about 0.3 e at most, in perchlorates, where our DFT code's match a calculation with all the electrons."}, "notes": ["A Bader charge is not an oxidation state: in a salt it's usually smaller, and in an alloy it also counts how the atoms share the space.", "Our own script averages the atoms' charges, and gives any maximum of the density on a bond between two like atoms of a non-metal or metalloid to those atoms.", "Electrons between the atoms, as in an electride, count as an atom's unless the density has a maximum there."], "caution": "The crystal's structure or ground state is in some doubt; see the notes after the results.", "values": {"mean_charges_e": {"La": 1.08, "Zr": 1.07, "Zn": -1.08}, "mean_basin_volumes_Å3": {"La": 25.2, "Zr": 18.4, "Zn": 24.7}}, "structure": {"cell": {"a": 3.602, "c": 14.853}, "sites": [["La", "1a", 0, 0, 0], ["La", "2g", 0, 0, 0.267], ["Zr", "1b", 0, 0, 0.5], ["Zn", "2h", 0.5, 0.5, 0.1325], ["Zn", "2h", 0.5, 0.5, 0.4055]], "relaxed_in": "r²SCAN", "starting_structure": "a calculated one from the Alexandria database"}, "ground_state": {"method": "r²SCAN", "program": "our DFT code", "energy_above_hull_meV_per_atom": 48, "magnetic_order": "antiferromagnetic"}, "notes_on_the_results": {"notes": ["The remaining notes are on the crystal's structure and ground state.", "DFT often gives a metal weak moments that the real one lacks, so this one's may not be real."]}, "run_times": {"this_property": ["Our DFT code, r²SCAN single point with Bader charges (16 atoms, 256 k-points, spin-polarised): 41 s on 16 vCPUs (Intel Xeon)."]}}